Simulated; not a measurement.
{"formula": "Bi2(SeO3)2(SeO4)", "space_group": "C2/c", "property": "band gap under pressure", "method": {"name": "r²SCAN, from cells of slightly less and more volume with the shape and atoms relaxed, at 0 K", "program": "dft", "known_error": "In our tests of r²SCAN on nine mostly stiff crystals without moments, the gap's dE/d ln V was on average 1.0 eV from the measured one and its dE/dP 7 meV per GPa, though a soft crystal's error per GPa can be many times that."}, "notes": ["The slopes leave out spin–orbit coupling, which can change them.", "The remaining notes are on the crystal's structure and ground state.", "With spin–orbit coupling a gap in r²SCAN is usually too narrow, so it needn't be nearer the real one than the gap without."], "caution": "Some of these results are doubtful; see the notes after them.", "values": {"gap_slope_with_pressure_meV_per_GPa": -0.1, "gap_slope_with_log_volume_eV": 0.0, "least_direct_gap_slope_with_log_volume_eV": -0.3, "hydrostatic_bulk_modulus_GPa": 33.6}, "structure": {"cell": {"a": 16.002, "b": 7.569, "c": 8.092, "beta": 113.03}, "sites": [["Bi", "8f", 0.18, 0.1535, 0.1506], ["Se", "4e", 0, 0.8922, 0.25], ["Se", "8f", 0.1262, 0.4273, 0.4671], ["O", "8f", 0.0195, 0.227, 0.9318], ["O", "8f", 0.0927, 0.0133, 0.3052], ["O", "8f", 0.1297, 0.3748, 0.2653], ["O", "8f", 0.1913, 0.2715, 0.6112], ["O", "8f", 0.2052, 0.3993, 0.0183]], "relaxed_in": "r²SCAN", "starting_structure": "a measured one from the Crystallography Open Database"}, "ground_state": {"method": "r²SCAN", "program": "dft", "energy_above_hull_meV_per_atom": 0, "band_gap_eV": 4.06, "band_gap_with_spin_orbit_eV": 3.65, "magnetic_order": "none"}, "notes_on_the_results": {"notes": ["With 2% less and more volume (steps of 0.02 in ln V), and the shape and atoms relaxed, the pressure changes by +0.72 and −0.62 GPa, which is a bulk modulus of 33.6 GPa. Each 1% of volume changes a by 0.39%, b by 0.45% and c by 0.19%, and the angles too.", "The r²SCAN gap changes by 0 meV when squeezed and by 0 meV when stretched, so dE/d ln V is 0.00 eV and dE/dP is −0.1 meV per GPa.", "The least direct gap changes by +6 meV when squeezed and by −6 meV when stretched, so its dE/d ln V is −0.30 eV and its dE/dP is 8.8 meV per GPa.", "A slope of under 1 eV in the volume is within the method's error, so even its sign is unsure.", "The remaining notes are on the crystal's structure and ground state.", "The ground state's band edges weren't searched for again with spin–orbit coupling, so its gap with that may be too wide.", "Without spin–orbit coupling, a wide gap in r²SCAN of an oxide of Bi is typically within about 10% of the measured edge of absorption."]}, "run_times": {"this_property": ["r²SCAN relaxation in a fixed cell, 7 runs (30 atoms, 96 k-points): from 32 s (2 steps) to 4.8 min (10 steps) on 16 vCPUs, summing to 12 min.", "r²SCAN single point with band energies, 3 runs (30 atoms, 3×3×3 k-mesh, bands at 34 k-points): 10 to 15 s each on 16 vCPUs (AMD EPYC), summing to 37 s.", "Together these used 3.2 vCPU-hours."]}}